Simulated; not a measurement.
{"formula": "Mg3Au4Ga", "space_group": "P4/mmm", "property": "plasma frequency and Fermi velocity", "method": {"name": "r²SCAN", "program": "The DFT code and BoltzTraP2 26.3.1", "known_error": "In our tests on 28 metals, its plasma frequencies missed the measured ones by 13% in the median and were mostly too high, most of all in the magnets Fe and FeSn, at 1.7 and 2.6 times the measured."}, "notes": ["BoltzTraP2 interpolated the bands from 913 irreducible k-points. The sums over the Fermi surface are at 300 K, without spin–orbit coupling. The plasma frequency is Drude's, unscreened. All electrons are taken to have one mean free path λ, which isn't calculated. Correlations that make electrons heavier are left out."], "structure": {"cell": {"a": 4.548, "c": 6.672}, "sites": [["Mg", "1a", 0, 0, 0], ["Mg", "1b", 0, 0, 0.5], ["Mg", "1c", 0.5, 0.5, 0], ["Au", "4i", 0, 0.5, 0.2545], ["Ga", "1d", 0.5, 0.5, 0.5]], "relaxed_in": "r²SCAN", "starting_structure": "a calculated one from the Alexandria database"}, "values": {"plasma_frequency_eV": 7.54, "rms_fermi_velocity_1e5_m_per_s": 12.3, "resistivity_times_mean_free_path_1e-16_ohm_m2": 10.8, "lowest_plasma_frequency_eV": 7.16, "highest_plasma_frequency_eV": 7.72, "resistivity_times_mean_free_path_along_best_axis_1e-16_ohm_m2": 10.4, "resistivity_times_mean_free_path_along_worst_axis_1e-16_ohm_m2": 11.9}, "ground_state": {"method": "r²SCAN", "program": "dft", "energy_above_hull_meV_per_atom": 31, "magnetic_order": "none"}, "notes_on_the_results": {"notes": ["The plasma frequency is 7.72 eV in the ab plane and 7.16 along c, with a root mean square of 7.54. On their own k-mesh, these sums have 0.25 states per eV and atom at the Fermi level.", "The resistivity times λ is 10.4 × 10⁻¹⁶ Ω m² in the ab plane and 11.9 along c, with a harmonic mean of 10.8."]}, "run_times": {"this_property": ["r²SCAN single point with band energies, 2 runs (8 atoms, 288 k-points): 12 s (bands at 60 k-points) and 14 s (bands at 144 k-points) on 4 vCPUs (AMD EPYC).", "r²SCAN single point with band energies, 5 runs (8 atoms, 288 k-points): from 7 s (bands at 356 k-points) to 15 s (bands at 913 k-points) on 16 vCPUs (AMD EPYC), summing to 54 s.", "BoltzTraP2, band interpolation and Boltzmann transport, 4 runs (8 atoms, 6 bands): from 9 s (60 irreducible k-points) to 12 s (913 irreducible k-points) on 4 vCPUs (AMD EPYC), summing to 39 s.", "Together these used 19 vCPU-minutes."]}}